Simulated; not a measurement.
{"formula": "Ba2CuN2", "space_group": "I4/mmm", "property": "magnetic ordering temperature, exchange couplings and magnons", "method": {"name": "r²SCAN linear response, with a classical Monte Carlo", "program": "The DFT code and UppASD 6.0.2"}, "notes": ["The spins are turned slightly, with all the electrons free to relax, and the energy is mapped on E = −Σ J e·e over pairs of unit vectors, so a positive J favours parallel spins.", "The response is on a k-mesh of 864 points, with 62 empty bands and a smearing of 0.1 eV.", "The Curie–Weiss temperature is much rougher than an ordering temperature, and can have the wrong sign where couplings compete.", "The remaining notes are on the crystal's structure and ground state.", "r²SCAN can give a metal moments that are too large, or that the real one lacks, and can choose the wrong order."], "caution": "Some of these results are doubtful; see the notes after them.", "values": {"curie_temperature_K": null}, "structure": {"cell": {"a": 4.075, "c": 12.948}, "sites": [["Ba", "4e", 0, 0, 0.3501], ["Cu", "2a", 0, 0, 0], ["N", "4e", 0, 0, 0.1381]], "relaxed_in": "r²SCAN", "starting_structure": "a calculated one from the Alexandria database"}, "ground_state": {"method": "r²SCAN", "program": "dft", "energy_above_hull_meV_per_atom": 80, "magnetic_order": "ferromagnetic", "kind_of_order_is_decided_in_this_method": false}, "notes_on_the_results": {"notes": ["None of the figures below is given as a value, since its spins lie on molecules or small clusters, whose atoms turn together, and the model takes each atom for a spin of its own.", "In this calculation it is a metal. Its spins are Cu 0.31 and N 0.35 μB, with what they induce around them.", "The chief couplings in meV, each with the first atom's number of such neighbours: Cu–N +54.7 (2 at 1.79 Å), +1.6 (8 at 6.03 Å); N–N +31.5 (1 at 3.58 Å), +0.17 (4 at 4.08 Å), +0.09 (4 at 4.08 Å), +5.8 (4 at 5.76 Å), +1.8 (4 at 6.78 Å); Cu–Cu +0.04 (4 at 4.08 Å).", "All of one atom's couplings add up to: Cu +122, N +119 meV. The model fades them out between 7 and 14 Å, and each sum is of the faded ones, though the chief couplings are given whole.", "In the model this order is stable against every small turn, so no spiral, canting or other order lies lower.", "In a classical Monte Carlo (UppASD) it orders at 94 K, against 463 K in mean field. Moments this small change their size as they turn, which the model leaves out, so the temperatures may be wrong by a factor of two or more. The Curie–Weiss temperature is +460 K.", "Magnons, by UppASD's linear spin-wave theory without anisotropy: their band is 1170 meV wide, and the stiffness D of ħω = Dq² is 412 meV Å², the geometric mean of three principal values that run from 96 to 850. That is an exchange stiffness A of 1.5 pJ/m. The higher magnons would be broadened by the electrons' spin flips. The model holds these small moments at a fixed size, so its magnons may be far off.", "The remaining notes are on the crystal's structure and ground state.", "The magnetic order is undecided, since the lowest states are too close to rank with confidence."]}, "run_times": {"this_property": ["r²SCAN single point (5 atoms, 147 k-points, spin-polarised, light settings): 8 s on 4 vCPUs (Intel Xeon).", "r²SCAN single point with exchange couplings (5 atoms, 864 k-points, spin-polarised): 6.2 min on 16 vCPUs (Intel Xeon).", "UppASD, classical Heisenberg Monte Carlo temperature scan with the model's ground state and spin waves (3 spins and 483 couplings per cell, supercells of some thousands of spins): 34 s on 16 vCPUs (AMD EPYC).", "Together these used 1.8 vCPU-hours."]}}